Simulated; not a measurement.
{"formula": "NbCrGe", "space_group": "P-62m", "property": "dilute substitutional solute", "of": {"solute": "B", "on_the_site_of": "Ge"}, "method": {"name": "r²SCAN supercell, relaxed in a fixed cell and corrected for its strain", "program": "dft", "known_error": "In pure non-magnetic metals, plain r²SCAN missed 22 measured heats of solution by 0.13 eV on average and up to 0.5, 32 changes of volume by 0.6 Å³ and up to 3.8, with transition metals' the worst, and 18 bindings with a vacancy by 0.07 eV and up to 0.2, and all three heats at saturation were 0.3 to 0.7 eV too high; no compound was checked; no magnet was checked in this functional."}, "notes": ["An element's sites are numbered in the order in which the structure lists them.", "The remaining notes are on the crystal's structure and ground state.", "r²SCAN puts the magnetic metals Cr, Fe and Co too low in energy beside many of their compounds, so one that has been made can seem unstable, most of all where that element is among its competing phases.", "r²SCAN can give a metal moments that are too large, or that the real one lacks, and can choose the wrong order.", "r²SCAN's large moments on Cr made several metals' volumes over 5% too large in our tests."], "caution": "Some of these results are doubtful; see the notes after them.", "values": {"replaces": "Ge", "site": ["Ge", "1a", 0, 0, 0], "heat_of_solution_from_its_element_eV": -0.39, "chemical_potential_of_the_replaced_atom_for_that_heat_from_its_element_eV": -0.04, "heat_of_solution_at_saturation_eV": 0.8, "change_of_volume_Å3_per_solute_atom": -13.2, "solute_moment_μB": -0.2}, "structure": {"cell": {"a": 6.617, "c": 3.686}, "sites": [["Nb", "3f", 0.4159, 0, 0], ["Cr", "3g", 0.7512, 0, 0.5], ["Ge", "1a", 0, 0, 0], ["Ge", "2d", "1/3", "2/3", 0.5]], "relaxed_in": "r²SCAN", "starting_structure": "a calculated one from the Materials Project"}, "ground_state": {"method": "r²SCAN", "program": "dft", "energy_above_hull_meV_per_atom": 13, "magnetic_order": "ferromagnetic"}, "notes_on_the_results": {"notes": ["One atom of B took the place of one of Ge in a ferromagnetic supercell of 54 atoms that repeats every 9.9 Å, and the atoms were relaxed in the fixed cell. Each of two unlike sites was calculated.", "Its heat of solution on Ge1 is −0.39 eV, counted from α-rhombohedral B (space group R-3m), so dissolving it gives off heat. That is for the growth of the host that favours the solute most, with a chemical potential, counted from the element at 0 K, of −0.04 eV for Ge, in equilibrium with elemental Cr, solid NbGe₂ from the Materials Project and solid Nb₄CrGe₃ from our own calculations. The heat would be 0.49 eV on Ge2. At saturation the heat on Ge1 is 0.80 eV, with chemical potentials, counted from the elements at 0 K, of −1.19 eV for B and −0.04 eV for Ge, in equilibrium with elemental Cr, solid NbGe₂ from the Materials Project, solid Nb₄CrGe₃ from our own calculations and solid Nb₁₀Ge₆B (structure by analogy). That heat depends on how stable solid Nb₄CrGe₃ and solid Nb₁₀Ge₆B really are, for which only a predicted structure was used. The higher the heat at saturation, the less dissolves there. The other elements' sites weren't calculated, and may be cheaper.", "With the B on Ge1, relaxing moves the nearest atoms: 6 Cr by 0.24 Å inwards; 3 Nb by 0.06 Å inwards. The B stays on the site, and as nearest neighbours has 6 Cr at 2.23 Å and 3 Nb at 2.69 Å. By the cell's stress and the host's bulk modulus, each atom of B would shrink the crystal by 13.2 Å³, or 85% of a mean atom's volume. For the fixed cell's strain, 0.06 eV has been taken off its energy there. For a large misfit, larger cells changed the heats by up to 0.2 eV in our three tests, and may change them by more. The B has a moment of 0.16 μB, against the host's. It changes the crystal's net moment by −1.45 μB.", "On Ge2 the B would change the volume by −11.1 Å³, has next to no moment, and has 3 Cr at 2.37 Å and 6 Nb at 2.58 Å.", "No site between the atoms was calculated, and B usually prefers one in a metal. Each cell was relaxed again after the B had been pushed 0.3 Å off its place, so that no symmetry could hold it. That gained no more than 0.02 eV. A lower form may still have been missed. Zero-point motion and the entropy of vibrations are left out.", "The remaining notes are on the crystal's structure and ground state.", "Learned potentials relaxed some other structures of this formula and put them higher, and DFT didn't calculate them, so one may still be lower."]}, "run_times": {"this_property": ["Choice of a supercell: 2 s on 16 vCPUs (Intel Xeon).", "r²SCAN single point, 5 runs (spin-polarised): from 63 s (9 atoms, 1,050 k-points) to 10 min (54 atoms, 175 k-points) on 16 vCPUs, summing to 17 min.", "r²SCAN relaxation in a fixed cell, 6 runs (54 atoms, 3×3×3 k-mesh, spin-polarised): from 58 s (4 steps) to 3.9 min (6 steps) on 16 vCPUs, summing to 12 min.", "Together these used 7.7 vCPU-hours.", "Its runs, timed or not, include those on the perfect crystal, but not any shared ones behind its elements' energies and its competing phases."]}}